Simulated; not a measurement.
{"formula": "Ca5RhAu4", "space_group": "P4/mmm", "property": "relaxed structure and formation energy", "method": {"name": "r²SCAN", "program": "dft", "known_error": "On alloys and other crystals with few anions or none in our tests, it missed measured formation enthalpies by 0.05 eV per atom and volumes by 1.5% on average. Its competing phases and elements may have used any of our builds. Put on one zero, their energies agreed within 0.13 meV per atom in nine of ten, but about one magnetic run in fifty ended in another state."}, "notes": ["A learned potential took the relaxation's first steps, and DFT finished it. No distortion of lower symmetry was looked for, except any that an order of spins or orbitals brings, so the crystal may be unstable against one.", "The values with spin–orbit coupling rest on a further run, with no atom moved. All the others leave it out.", "The hull is built from a list of measured and predicted phases of these elements, in the same method. Most of those were relaxed by a learned potential and then loosely by DFT, which in a few left the potential's cell as it was.", "In our tests the cohesive energies of 22 transition metals missed by 0.4 eV per atom on average, and a compound carries its elements' errors in proportion.", "The states at the Fermi level are averaged over about 0.1 eV.", "A label such as Ca1 counts that element's sites, in the structure's order.", "The formation energy is relative to fcc Ca, fcc Rh and fcc Au.", "Our list of phases has no other structure of this formula, so none was compared."], "values": {"formation_energy_eV_per_atom": -0.718, "energy_above_hull_meV_per_atom": 48, "cohesive_energy_eV_per_atom": 3.67, "band_gap_eV": 0.0, "states_at_fermi_level_per_eV_per_atom": 0.55, "unenhanced_sommerfeld_coefficient_mJ_per_K2_per_mol_of_atoms": 1.3, "density_g_per_cm3": 8.0, "volume_Å3_per_atom": 22.64, "magnetic_order": "none", "formation_energy_with_spin_orbit_eV_per_atom": -0.72, "band_gap_with_spin_orbit_eV": 0.0, "states_at_fermi_level_with_spin_orbit_per_eV_per_atom": 0.51, "dimensions_of_bonding": 3, "is_polar": false, "nearest_neighbours_Å": {"Ca–Rh": 2.99, "Ca–Au": 3.11}, "neighbours": {"Ca1": "8 Au at 3.11 Å and 6 Ca (4 at 3.56 and 2 at 3.65 Å)", "Ca2": "8 Au (4 at 3.11 and 4 at 3.12 Å) and 6 Ca (4 at 3.56, 1 at 3.65 and 1 at 3.67 Å)", "Ca3": "4 Rh at 2.99 Å, 4 Au at 3.11 Å and 5 Ca (1 at 3.25 and 4 at 3.56 Å)", "Rh": "8 Ca at 2.99 Å and 2 Au at 3.45 Å", "Au1": "8 Ca at 3.11 Å and 6 Au (4 at 3.56, 1 at 3.66 and 1 at 3.67 Å)", "Au2": "8 Ca (4 at 3.11 and 4 at 3.12 Å), 1 Rh at 3.45 Å and 4 Au at 3.56 Å"}, "shortest_distances_of_other_pairs_Å": {"Rh–Rh": 3.56}, "lowest_mixture_of_other_formulas": [{"formula": "Ca5Au4", "space_group": "P2_1/c", "share_of_atoms": 0.45, "formation_energy_eV_per_atom": -0.795, "structure_is_from": "the Materials Project"}, {"formula": "CaAu", "space_group": "P2_1/m", "share_of_atoms": 0.4, "formation_energy_eV_per_atom": -0.853, "structure_is_by_analogy": true}, {"formula": "CaRh2", "space_group": "P6_3/mmc", "share_of_atoms": 0.15, "formation_energy_eV_per_atom": -0.448, "structure_is_by_analogy": true}], "energy_above_that_mixture_meV_per_atom": 48}, "structure": {"cell": {"a": 3.557, "c": 17.897}, "sites": [["Ca", "1a", 0, 0, 0], ["Ca", "2g", 0, 0, 0.2041], ["Ca", "2g", 0, 0, 0.4093], ["Rh", "1d", 0.5, 0.5, 0.5], ["Au", "2h", 0.5, 0.5, 0.1022], ["Au", "2h", 0.5, 0.5, 0.307]], "relaxed_in": "r²SCAN", "before_relaxation": {"source": "a calculated one from the Alexandria database", "space_group": "P4/mmm", "cell": {"a": 3.581, "c": 18.125}, "sites": [["Ca", "1a", 0, 0, 0], ["Ca", "2g", 0, 0, 0.2033], ["Ca", "2g", 0, 0, 0.4087], ["Rh", "1d", 0.5, 0.5, 0.5], ["Au", "2h", 0.5, 0.5, 0.1017], ["Au", "2h", 0.5, 0.5, 0.3058]]}}, "notes_on_the_results": {"notes": ["No lower state came from starting with parallel or opposed spins."]}, "run_times": {"relaxation_and_ground_state": ["The learned potential PET-MAD, first guess at the structure, which DFT may not use (10 atoms): 17 s on 4 vCPUs (AMD EPYC).", "r²SCAN single point, 9 runs (10 atoms): from 9 s (144 k-points, light settings) to 22 s (392 k-points) on 4 vCPUs (AMD EPYC), summing to 2.4 min.", "r²SCAN single point, 4 runs (20 atoms, spin-polarised, light settings): from 10 s (81 k-points) to 20 s (98 k-points) on 16 vCPUs (AMD EPYC), summing to 59 s.", "r²SCAN relaxation (10 atoms, 256 k-points, 4 steps): 12 s on 16 vCPUs (AMD EPYC).", "r²SCAN single point with band energies (10 atoms, 256 k-points, bands at 124 k-points): 19 s on 16 vCPUs (AMD EPYC).", "r²SCAN single point with density of states (10 atoms, 98 k-points, 784-point k-mesh for the density of states): 26 s on 4 vCPUs (AMD EPYC).", "r²SCAN+SOC single point with density of states (10 atoms, 98 k-points, 784-point k-mesh for the density of states): 38 s on 16 vCPUs (AMD EPYC).", "Together these used 47 vCPU-minutes."]}}